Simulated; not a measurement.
{"material": "amorphous Co₆₆B₂₈W₆", "nominal_atomic_percent": {"B": 28.0, "Co": 66.0, "W": 6.0}, "how_its_cells_were_made": "The learned potential PET-OMat-S 1.0 cooled 4 melts of about 100 atoms (starting temperature 2400 to 2900 K) at 65 to 80 K/ps, with its pressure corrected to DFT's, to 45% of their starting temperature, and then to 300 K in a few ps. VASP, in r²SCAN at one k-point, with collinear spin from a ferromagnetic start, then relaxed each glass's atoms and volume at 0 K. So fast a quench leaves more disorder than a real glass has, and the composition may really crystallise or unmix.", "cell": "Number 3 of 4. One cell's values scatter about the glass's.", "atoms_in_the_cell": {"B": 28, "Co": 66, "W": 6}, "structure": {"method": "A learned potential's quench, relaxed in r²SCAN by VASP.", "cubic_cell_side_angstrom": 9.858, "positions_angstrom": {"B": [[9.5, 1.1, 9.62], [8.85, 6.62, 6.38], [3.43, 6.52, 3.24], [5.77, 1.23, 8.34], [7.98, 2.01, 3.09], [1.1, 7.89, 8.12], [0.67, 9.74, 0.9], [7.27, 3.64, 5.6], [8.79, 0.88, 5.91], [1.88, 1.45, 4.54], [3.13, 0.28, 4.02], [6.81, 3.56, 9.13], [4.94, 6.62, 0.32], [0.4, 1.99, 8.16], [0.02, 5.31, 3.56], [4.88, 6.4, 7.32], [9.29, 9.45, 4.92], [5.64, 0.63, 6.7], [8.09, 8.49, 7.83], [5.88, 9.04, 3.14], [9.32, 6.55, 0.62], [7.17, 7.71, 2.71], [5.44, 7.46, 8.63], [2.0, 4.59, 1.36], [3.37, 2.11, 9.55], [9.66, 2.59, 2.43], [0.01, 9.43, 3.16], [3.53, 3.07, 6.48]], "Co": [[7.24, 1.47, 9.8], [6.16, 1.42, 2.5], [9.01, 8.16, 1.88], [0.09, 4.96, 5.52], [2.38, 8.58, 6.66], [1.65, 3.08, 5.65], [5.2, 5.88, 4.04], [6.39, 7.75, 4.65], [7.77, 9.61, 3.54], [6.85, 7.03, 7.17], [8.74, 9.05, 9.64], [9.15, 6.87, 8.45], [7.64, 3.26, 1.54], [1.23, 6.33, 6.86], [8.0, 5.13, 0.02], [5.25, 2.56, 5.72], [6.73, 9.32, 1.27], [7.32, 9.34, 6.09], [5.37, 3.29, 0.82], [9.69, 8.53, 6.67], [6.96, 2.42, 7.36], [5.56, 4.79, 6.32], [4.75, 2.97, 8.24], [3.32, 1.06, 5.95], [3.09, 6.43, 1.14], [7.31, 1.74, 4.92], [8.86, 3.04, 9.11], [1.38, 3.7, 3.23], [3.58, 6.55, 5.84], [1.08, 7.87, 0.24], [7.5, 5.63, 5.0], [5.64, 5.27, 8.84], [8.62, 0.72, 7.84], [1.23, 5.54, 9.52], [1.57, 0.99, 2.59], [5.96, 5.36, 1.59], [0.68, 4.13, 7.79], [3.92, 8.26, 4.3], [1.12, 0.01, 8.58], [5.07, 7.46, 2.28], [9.76, 4.24, 1.33], [3.77, 4.54, 2.53], [8.67, 3.72, 3.89], [3.31, 2.39, 1.65], [8.12, 5.82, 2.44], [9.72, 1.49, 4.2], [8.98, 0.91, 1.7], [3.11, 4.81, 7.46], [3.41, 4.48, 4.87], [2.63, 0.2, 0.55], [4.91, 8.46, 6.59], [0.84, 6.24, 2.08], [3.33, 4.21, 9.78], [3.7, 2.31, 3.88], [7.03, 7.22, 0.27], [9.14, 2.77, 6.38], [2.33, 2.33, 7.94], [1.72, 6.5, 4.37], [5.3, 0.37, 4.67], [1.19, 2.36, 0.47], [4.99, 1.04, 0.34], [4.51, 8.58, 0.3], [4.21, 0.07, 2.38], [6.41, 9.23, 8.55], [1.42, 9.27, 4.64], [0.93, 0.92, 6.45]], "W": [[2.15, 8.35, 2.44], [7.98, 4.8, 7.41], [3.18, 7.11, 8.6], [9.19, 7.38, 4.27], [3.78, 0.17, 8.19], [6.11, 3.71, 3.59]]}}, "density": {"method": "The volume that VASP's r²SCAN gave after the learned potential's quench.", "known_error": "Against 31 measured amorphous metals it was 3% high on average, and its root-mean-square error in a change was 9%.", "g_per_cm3": 9.18}}